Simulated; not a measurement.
{"formula": "KGeON", "space_group": "Pca2_1", "property": "relaxed structure and formation energy", "method": {"name": "r²SCAN", "program": "dft", "known_error": "On compounds other than oxides and halides in our tests, it missed measured formation enthalpies by 0.06 eV per atom and volumes by 1.6% on average. Its competing phases and elements may have used any of our builds. Put on one zero, their energies agreed within 0.13 meV per atom in nine of ten, but about one magnetic run in fifty ended in another state."}, "notes": ["A learned potential took the relaxation's first steps, and DFT finished it. No distortion of lower symmetry was looked for, except any that an order of spins or orbitals brings, so the crystal may be unstable against one.", "The hull is built from a list of measured and predicted phases of these elements, in the same method. Most of those were relaxed by a learned potential and then loosely by DFT, which in a few left the potential's cell as it was.", "The formation energy is relative to bcc K, diamond Ge, O₂ molecules and N₂ molecules.", "Our list of phases has no other structure of this formula, so none was compared.", "The gap in r²SCAN is typically 20 to 30% too narrow, by our tests."], "values": {"formation_energy_eV_per_atom": -1.169, "energy_above_hull_meV_per_atom": 0, "cohesive_energy_eV_per_atom": 4.26, "band_gap_eV": 3.48, "gap_is_direct": true, "least_direct_gap_eV": 3.48, "density_g_per_cm3": 3.88, "volume_Å3_per_atom": 15.16, "magnetic_order": "none", "dimensions_of_bonding": 3, "is_polar": true, "nearest_neighbours_Å": {"Ge–O": 1.74, "Ge–N": 1.85, "K–O": 2.67}, "neighbours": {"K": "5 O at 2.67 to 3.00 Å and 1 N at 2.86 Å [KO₅N octahedron, uneven bonds, angles 61 to 102°]", "Ge": "1 O at 1.74 Å and 3 N (1 at 1.85 and 2 at 1.86 Å) [GeON₃ tetrahedron, angles 105 to 113°]", "O": "1 Ge at 1.74 Å and 5 K at 2.67 to 3.00 Å", "N": "3 Ge (1 at 1.85 and 2 at 1.86 Å) and 1 K at 2.86 Å"}, "shortest_distances_of_other_pairs_Å": {"Ge–Ge": 3.19, "K–Ge": 3.37, "K–K": 3.47}, "lowest_mixture_of_other_formulas": [{"formula": "K6Ge2O7", "space_group": "P2_1/c", "share_of_atoms": 0.536, "formation_energy_eV_per_atom": -1.876, "structure_is_from": "the Materials Project"}, {"formula": "Ge3N4", "space_group": "P6_3/m", "share_of_atoms": 0.25, "formation_energy_eV_per_atom": -0.164, "structure_is_from": "the Materials Project"}, {"formula": "KGe2N3", "space_group": "Cmc2_1", "share_of_atoms": 0.214, "formation_energy_eV_per_atom": -0.265, "structure_is_from": "the Materials Project"}], "energy_above_that_mixture_meV_per_atom": -66}, "structure": {"cell": {"a": 5.744, "b": 8.073, "c": 5.23}, "sites": [["K", "4a", 0.0461, 0.1372, 0], ["Ge", "4a", 0.091, 0.5949, 0.0302], ["O", "4a", 0.0295, 0.8044, 0.9964], ["N", "4a", 0.127, 0.5413, 0.3748]], "relaxed_in": "r²SCAN", "before_relaxation": {"source": "a calculated one from the Materials Project", "space_group": "Pca2_1", "cell": {"a": 5.81, "b": 8.192, "c": 5.291}, "sites": [["K", "4a", 0.044, 0.1389, 0], ["Ge", "4a", 0.0902, 0.5947, 0.0294], ["O", "4a", 0.0274, 0.8033, 0.9957], ["N", "4a", 0.1268, 0.5424, 0.3747]]}}, "notes_on_the_results": {"notes": ["Through its 1 O and 3 N, Ge shares corners with 6 Ge (Ge–N–Ge 118 to 122°). That count leaves out K.", "The relaxed crystal is itself among the listed phases, one from the Materials Project, and the Materials Project or the COD lists a sample in its space group.", "No moments survive from a start with parallel spins.", "The band gap is direct, at Γ."]}, "run_times": {"relaxation_and_ground_state": ["r²SCAN single point, 2 runs (16 atoms): 26 s (180 k-points) and 34 s (36 k-points, spin-polarised) on 4 vCPUs (Intel Xeon).", "r²SCAN relaxation (16 atoms, 36 k-points, 6 steps): 15 s on 4 vCPUs (Intel Xeon 6975P-C).", "r²SCAN single point with band energies, 3 runs (16 atoms, 36 k-points): from 14 s (bands at 10 k-points) to 32 s (bands at 78 k-points) on 4 vCPUs, summing to 71 s.", "Together these used 9.7 vCPU-minutes."]}}